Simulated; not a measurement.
{"formula": "Ra2ScIrO6", "space_group": "Fm-3m", "property": "magnetic ground state among collinear orders", "method": {"name": "r²SCAN", "program": "dft", "known_error": "On oxides and halides that come out as metals without a U in our tests, it told rightly whether a magnet has a net moment or is an antiferromagnet in 25 of 44, and gave moments to 32 of 38 that have no magnetic order."}, "notes": ["The moments are spins alone, and a site's is that within a sphere whose radius is about 0.4 of its atom's shortest bond. That holds only a third to three quarters of a 4d or 5d ion's spin.", "The values with spin–orbit coupling rest on a further run, with no atom moved and the spins started along c. All the others leave it out.", "Nearly all the compounds of Ra from which the hull is built are copies of like elements' compounds, so a missing competing phase is likelier than usual.", "Without a U, r²SCAN can turn an insulating oxide or halide with moments into a metal.", "The magnetic orders were compared without spin–orbit coupling, which is strong on Ir, and can change which is lowest.", "r²SCAN can give a metal moments that are too large, or that the real one lacks, and can choose the wrong order."], "caution": "Some of these results are doubtful; see the notes after them.", "values": {"magnetic_order": "ferromagnetic", "kind_of_order_is_decided_in_this_method": true, "net_moment_μB_per_formula_unit": 2.0, "magnetisation_T": 0.17, "site_moments_μB": {"Ir": 0.81, "O": 0.14}, "spin_polarisation_at_fermi_level_percent": -100, "whole_band_gap_of_the_insulating_spin_eV": 2.87, "with_spin_orbit": {"sizes_of_spin_moments_μB": {"Ir": 0.73}, "net_spin_moment_μB_per_formula_unit": 1.82}, "without_it_on_the_same_k_points": {"sizes_of_spin_moments_μB": {"Ir": 0.81}, "net_spin_moment_μB_per_formula_unit": 2.0}, "list_of_orders": [{"order": "parallel spins", "energy_meV_per_magnetic_atom": 0}, {"order": "spins opposed in 1/4 of the Ir–Ir pairs at 5.83 Å", "energy_meV_per_magnetic_atom": 14.2}, {"order": "spins opposed in half of the Ir–Ir pairs at 5.83 Å", "energy_meV_per_magnetic_atom": 47}, {"order": "spins opposed in 2/3 of the Ir–Ir pairs at 5.83 Å", "energy_meV_per_magnetic_atom": 95}]}, "structure": {"cell": {"a": 8.246}, "sites": [["Ra", "8c", 0.25, 0.25, 0.25], ["Sc", "4a", 0, 0, 0], ["Ir", "4b", 0.5, 0.5, 0.5], ["O", "24e", 0.2584, 0, 0]], "relaxed_in": "r²SCAN", "starting_structure": "a guess, made by putting other elements into another crystal's structure, with its cell estimated from like compounds, by learned potentials and a fit to DFT's volumes"}, "ground_state": {"method": "r²SCAN", "program": "dft", "energy_above_hull_meV_per_atom": 0}, "notes_on_the_results": {"notes": ["By their coarse meshes of k-points, the list's energies can be several meV off.", "The polarisation is averaged over about 0.1 eV, and is negative since it favours the minority spin.", "This is the lowest state found from nine collinear starts. The list's distances and energies, per Ir, are from rougher runs with fewer k-points, on the structure relaxed from parallel spins. With the two compared states relaxed and with the full k-points, the best other state of short period (spins opposed in half of the pairs at 5.83 Å) lies 48 meV per Ir higher. An order that turns over less often, as with two layers up and two down, or unevenly, as with one spin in four, lies closer to parallel spins, at +21 meV per Ir with the full k-points, but isn't counted as the best other state. The list leaves out the state without moments, which lies at +253.", "The Ir ions lie on a symmetry axis and, by a rough count from the net moment, may have their d level partly filled. Uniform strains that split it led to no clearly lower state, but no run started from a Jahn–Teller distortion that alternates from ion to ion. So r²SCAN could have missed a gap that needs such a distortion, or an order of the orbitals or charges.", "It is a half-metal, with its gap in the majority spin.", "By the formula's charges, its Ir has four 5d electrons, and in an octahedron spin–orbit coupling usually leaves such an ion with no moment (J = 0). So the real crystal may well have no moments on Ir, and no order of them. In our tests K₂OsBr₆ and Ba₂YIrO₆ kept their moments even with the coupling, though both are really non-magnetic (Warzanowski et al., doi:10.1103/PhysRevB.108.125120, 2023; and Hammerath et al., arXiv:1707.06027, 2017)."]}}